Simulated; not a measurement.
{"formula": "RbNaZn2F6", "space_group": "P4/mmm", "property": "refractive index and optical absorption", "method": {"name": "r²SCAN by independent particles, moved to HSE06's gap, without excitons, local fields, phonons or spin–orbit coupling", "program": "dft", "known_error": "In our tests on 54 crystals with direct gaps over 1.2 eV, it missed the refractive index measured below the gap by 3% on average, while Abbe numbers were about a quarter too high, and absorption near the edge was often only half the measured."}, "notes": ["The onsets rest on HSE06's gap, which is too narrow in such halides, and leave out excitons, which lower a real edge and so take back part of that error. In our tests on five, that gap lay from 1.5 eV under the measured edge of absorption to 0.3 above it.", "Coordinates of k are in the reciprocal axes of the conventional cell.", "The remaining notes are on the crystal's structure and ground state.", "The gap of a halide in r²SCAN is typically 25 to 35% too narrow, by our tests."], "values": {"refractive_index_at_long_wavelengths": 1.47, "electronic_permittivity": 2.15, "refractive_index_at_589_nm": 1.47, "birefringence_at_long_wavelengths": 0.0, "birefringence_at_589_nm": 0.0, "abbe_number": 93, "onset_of_direct_absorption_at_1_per_μm_eV": 8.21, "onset_above_band_gap_eV": 2.12, "onset_of_direct_absorption_at_10_per_μm_eV": 8.38, "direct_absorption_at_589_nm_per_μm": 0, "efficiency_of_an_ideal_solar_cell_0.5_μm_thick_by_direct_absorption_percent": 0.0}, "structure": {"cell": {"a": 4.045, "c": 8.07}, "sites": [["Rb", "1a", 0, 0, 0], ["Na", "1b", 0, 0, 0.5], ["Zn", "2h", 0.5, 0.5, 0.2551], ["F", "1c", 0.5, 0.5, 0], ["F", "1d", 0.5, 0.5, 0.5], ["F", "4i", 0, 0.5, 0.2634]], "relaxed_in": "r²SCAN", "starting_structure": "a calculated one, made by putting other elements into a structure from the Materials Project or the Crystallography Open Database and relaxing it with the learned potential PET-OMat"}, "ground_state": {"method": "r²SCAN", "program": "dft", "energy_above_hull_meV_per_atom": 38, "magnetic_order": "none"}, "notes_on_the_results": {"notes": ["Every transition is moved up by 1.81 eV, which makes the least direct gap 7.73 eV, as in HSE06. The band gap in HSE06 is 6.09 eV, and without phonons nothing is absorbed between the two.", "The transition across r²SCAN's least direct gap, at a point near k = (0.08, 0, 0), is forbidden or nearly so: its Kane energy 2|p|²/m is under 0.01 eV. The first transition at that point whose mean Kane energy is 1 eV or more lies 0.63 eV higher.", "Direct absorption that is under 1 per μm, but can still matter in a thick piece, begins at the least direct gap of 7.73 eV.", "The polarisations' onsets lie close together: their spread, from where one reaches 1 per μm to where all do, is 0.02 eV.", "Up to 15 eV, the mean ε₂, smoothed by 0.1 eV, has peaks of 1.4 at 10.3 eV, 1.2 at 11.3 eV and 1.3 at 13.6 eV."]}, "run_times": {"this_property": ["HSE06 single point with band energies (10 atoms, 75 k-points, bands at 4 k-points): 13 s on 16 vCPUs (Intel Xeon).", "r²SCAN single point with independent-particle optics (10 atoms, 128 k-points, 74 bands, k·p interpolation between the k-points): 21 s on 4 vCPUs (AMD EPYC).", "r²SCAN single point with independent-particle optics (10 atoms, 128 k-points, 1 k-point for the optics, 21 empty bands): 12 s on 4 vCPUs (Intel Xeon).", "Together these used 5.7 vCPU-minutes."]}}